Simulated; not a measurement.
{"material": "amorphous Si₈₁Y₁₉ oxynitride with 77% N", "family": "silicate glasses and oxynitrides", "design": {"base": "Si", "second": "Y", "second_percent": 19, "third": null, "third_percent": 0, "fourth": null, "fourth_percent": 0, "nitrogen": 77}, "nominal_atomic_percent": {"N": 44.59, "O": 13.32, "Si": 34.1, "Y": 8.0}, "method": "One cell of this glass, which learned potentials quenched from the melt and DFT then relaxed. One cell's values scatter about the glass's. Springs kept the hot anions from pairing. So fast a quench leaves more disorder than a real glass has, and the composition may really crystallise or unmix. VASP then calculated the cells in r²SCAN+rVV10 at one k-point, without spin. A cell counts as relaxed if no force is over 0.15 eV/Å. A learned potential proposes how the ions follow a strain or a field, and directions in which it slides are pinned. That can leave one cell's modulus a fifth too high. The moduli are Voigt's averages, an upper bound. Neighbours are counted within 1.32 times the cation's usual distance to its three nearest anions, and their means are over the cations. The mean bond length averages each kind of bond's median. The formation energy is from the elements' crystals and molecules, whose runs had their own cutoff and k-meshes, with no correction. The electrons' responses are plain r²SCAN's. The spectrum is of independent electrons on a finer mesh, with the empty bands raised by HSE06's shift. Tauc's line is fitted where α is 30,000 to 200,000 per cm, and no gap is given where it ends well below the cells' lowest transitions. The index is at 633 nm, from ε∞ in a finite field, with that spectrum's dispersion.", "check_against_measurements": {"summary": "Against measurements on dense films and bulk glasses of oxides and oxynitrides, this method's mean error, and its root-mean-square error in a change, were: density 1% low and 5% (45 cases); Young's modulus 18% low and 21% (29 cases); index 1% high and 3% (34 cases); dielectric constant κ 3% low and 37% (76 cases); Tauc gap 13% low and 23% (31 cases, and 1 with no value). Over amorphous materials of all sorts, they were 1% high and 2% for 50 bond lengths, and 1% high and 13% for 53 coordination numbers. No formation energy or thermal conductivity was compared.", "properties": {"density": {"bar": "met", "least_change_taken_as_resolved": "12%"}, "Young's modulus": {"bar": "missed, with an error in a change of 21% (23% among films), against a bar of 11% and 64% for predicting no change", "least_change_taken_as_resolved": "26%"}, "refractive index": {"bar": "missed, with an error in a change of 4.1% among films, against a bar of 3.5% and 19% for predicting no change", "least_change_taken_as_resolved": "7%"}, "dielectric constant κ": {"bar": "missed, with an error in a change of 37% (45% among films), against a bar of 15% and 90% for predicting no change", "least_change_taken_as_resolved": "45%"}, "Tauc gap": {"bar": "missed, with an error in a change of 23%, against a bar of 9% and 39% for predicting no change", "least_change_taken_as_resolved": "26%"}, "mean bond length": {"bar": "missed, with an error in a change of 2.7% among films, against a bar of 2% and 22% for predicting no change", "least_change_taken_as_resolved": "4%"}, "mean coordination number": {"bar": "missed, with an error in a change of 13% (15% among films), against a bar of 10% and 69% for predicting no change", "least_change_taken_as_resolved": "17%"}}}, "atoms_in_the_cell": {"N": 46, "O": 13, "Si": 35, "Y": 8}, "density_g_per_cm3": 3.391, "youngs_modulus_gpa": 165.4, "mean_coordination": 4.395, "mean_bond_length_angstrom": 1.908, "formation_energy_ev_per_atom": -1.577, "bulk_modulus_gpa": 126.44, "shear_modulus_gpa": 64.51, "hse06_gap_between_levels_at_gamma_ev": 0.006, "failures": ["It gave no response to a field. Its gap in r²SCAN is under 0.25 eV, which is too narrow for a finite field."], "structure_from_the_learned_potential": {"cubic_cell_side_angstrom": 10.776, "positions_angstrom": {"N": [[4.501, 1.531, 1.202], [1.574, 7.744, 4.509], [0.885, 9.954, 6.171], [3.791, 8.384, 9.191], [5.538, 10.745, 3.388], [3.314, 7.835, 6.605], [4.126, 5.342, 8.498], [6.061, 2.773, 3.445], [3.129, 0.43, 7.329], [1.118, 9.435, 8.714], [9.68, 4.639, 7.39], [7.743, 10.495, 10.752], [7.582, 2.906, 5.715], [6.362, 5.457, 10.412], [0.739, 1.369, 8.168], [8.61, 2.069, 0.749], [1.635, 4.015, 8.035], [1.041, 5.628, 6.114], [9.841, 1.52, 5.638], [4.851, 1.666, 6.01], [8.704, 2.204, 8.287], [10.526, 5.917, 3.481], [7.944, 4.823, 3.701], [10.047, 4.099, 1.869], [8.58, 6.922, 9.357], [8.303, 0.243, 3.028], [8.116, 8.983, 7.742], [7.466, 9.093, 4.964], [3.327, 10.082, 4.952], [1.279, 3.633, 3.771], [6.84, 8.586, 2.198], [5.506, 4.595, 5.199], [3.967, 4.288, 0.653], [4.433, 7.989, 3.558], [5.726, 5.686, 2.45], [1.785, 1.597, 5.239], [9.615, 7.271, 5.738], [5.467, 9.734, 7.166], [5.149, 9.856, 0.404], [7.022, 4.528, 8.01], [0.079, 2.797, 10.091], [3.064, 9.914, 2.251], [9.994, 8.963, 3.499], [0.359, 0.779, 3.41], [5.986, 7.127, 7.905], [4.54, 7.129, 0.875]], "O": [[2.786, 2.458, 9.98], [2.043, 2.318, 1.7], [1.878, 7.948, 0.129], [2.723, 10.55, 10.485], [8.81, 4.378, 10.132], [1.685, 5.575, 1.592], [3.518, 1.725, 3.671], [5.501, 1.292, 8.714], [0.686, 6.404, 8.815], [8.502, 6.173, 1.304], [7.463, 0.476, 6.554], [6.508, 8.235, 10.181], [10.237, 10.445, 1.139]], "Si": [[6.228, 4.562, 3.605], [4.585, 8.289, 7.617], [8.53, 3.943, 8.425], [0.488, 5.25, 7.704], [1.478, 2.698, 9.066], [9.111, 5.399, 2.629], [0.324, 6.678, 4.952], [5.778, 5.474, 8.686], [0.748, 4.739, 2.622], [1.775, 2.037, 3.366], [6.787, 9.397, 0.677], [2.325, 8.82, 5.584], [3.294, 2.771, 0.732], [5.477, 7.412, 2.43], [3.302, 0.913, 5.575], [4.14, 9.659, 3.546], [7.105, 9.693, 6.612], [9.061, 8.487, 4.737], [5.14, 5.427, 0.853], [9.94, 10.457, 2.753], [4.984, 1.55, 2.918], [7.36, 7.852, 8.694], [4.832, 8.327, 10.486], [9.704, 3.304, 0.426], [2.269, 9.099, 9.839], [5.907, 2.881, 5.374], [8.039, 5.879, 10.543], [0.408, 0.539, 5.152], [10.078, 1.502, 9.14], [8.441, 1.743, 6.589], [9.188, 0.505, 0.216], [4.827, 0.587, 7.467], [3.756, 10.671, 0.957], [7.071, 9.926, 3.421], [1.535, 10.689, 7.667]], "Y": [[8.637, 2.374, 3.552], [10.216, 8.122, 8.005], [3.434, 5.584, 6.396], [7.826, 5.357, 6.035], [0.6, 3.301, 5.941], [2.535, 5.829, 10.053], [6.453, 1.557, 10.5], [2.246, 7.734, 2.337]]}}, "structure_relaxed_by_dft": {"cubic_cell_side_angstrom": 10.763, "positions_angstrom": {"N": [[4.508, 1.514, 1.188], [1.492, 7.82, 4.478], [0.88, 9.95, 6.157], [3.734, 8.342, 9.16], [5.535, 10.724, 3.382], [3.27, 7.798, 6.572], [4.146, 5.337, 8.498], [6.061, 2.767, 3.437], [3.118, 0.417, 7.31], [1.082, 9.431, 8.694], [9.704, 4.636, 7.392], [7.622, 10.6, 10.759], [7.581, 2.894, 5.707], [6.38, 5.432, 10.407], [0.733, 1.389, 8.147], [8.642, 2.08, 0.817], [1.686, 4.033, 8.016], [1.076, 5.651, 6.094], [9.826, 1.511, 5.628], [4.85, 1.663, 6.02], [8.696, 2.188, 8.286], [10.545, 5.94, 3.458], [7.96, 4.821, 3.708], [10.07, 4.115, 1.871], [8.564, 6.932, 9.359], [8.324, 0.195, 3.051], [8.101, 8.948, 7.707], [7.435, 9.072, 4.952], [3.328, 10.063, 4.946], [1.318, 3.652, 3.783], [6.83, 8.585, 2.165], [5.511, 4.587, 5.197], [4.006, 4.245, 0.613], [4.42, 7.97, 3.525], [5.732, 5.668, 2.444], [1.787, 1.595, 5.221], [9.586, 7.231, 5.737], [5.443, 9.706, 7.162], [5.054, 9.777, 0.432], [7.029, 4.476, 8.018], [0.09, 2.815, 10.065], [3.035, 9.911, 2.269], [10.028, 8.993, 3.596], [0.367, 0.796, 3.38], [5.959, 7.092, 7.889], [4.513, 7.074, 0.853]], "O": [[2.788, 2.438, 9.955], [2.055, 2.324, 1.698], [1.853, 7.951, 0.147], [2.669, 10.538, 10.479], [8.814, 4.369, 10.126], [1.725, 5.552, 1.574], [3.53, 1.702, 3.679], [5.457, 1.255, 8.748], [0.694, 6.396, 8.825], [8.51, 6.176, 1.308], [7.441, 0.469, 6.558], [6.468, 8.259, 10.133], [10.161, 10.352, 1.12]], "Si": [[6.239, 4.552, 3.601], [4.554, 8.264, 7.589], [8.557, 3.924, 8.419], [0.52, 5.259, 7.69], [1.485, 2.708, 9.046], [9.124, 5.405, 2.629], [0.299, 6.665, 4.946], [5.819, 5.443, 8.689], [0.776, 4.74, 2.626], [1.794, 2.05, 3.369], [6.712, 9.432, 0.652], [2.28, 8.856, 5.604], [3.302, 2.746, 0.718], [5.487, 7.394, 2.406], [3.313, 0.924, 5.551], [4.141, 9.641, 3.54], [7.074, 9.675, 6.6], [9.032, 8.484, 4.792], [5.152, 5.4, 0.851], [9.961, 10.447, 2.744], [4.992, 1.538, 2.903], [7.333, 7.843, 8.687], [4.783, 8.283, 10.453], [9.727, 3.308, 0.438], [2.23, 9.094, 9.82], [5.911, 2.863, 5.362], [8.052, 5.874, 10.54], [0.404, 0.545, 5.133], [10.072, 1.495, 9.147], [8.428, 1.732, 6.583], [9.133, 0.504, 0.235], [4.814, 0.575, 7.463], [3.719, 10.668, 0.948], [7.054, 9.893, 3.401], [1.519, 10.691, 7.66]], "Y": [[8.661, 2.376, 3.545], [10.191, 8.087, 8.015], [3.458, 5.523, 6.368], [7.814, 5.355, 6.038], [0.603, 3.301, 5.942], [2.515, 5.847, 10.081], [6.481, 1.786, 10.419], [2.284, 7.69, 2.307]]}}, "run_times": ["melt and quench on the learned potential PET-MAD-S 1.6 (with VASP's single points, to correct its pressure), 6 runs (100 to 102 atoms): 5,877 to 6,964 s each on 4 vCPUs (AMD EPYC).", "r²SCAN+rVV10 relaxation in VASP, 6 runs (100 to 102 atoms): 246 to 10,590 s each on 16 vCPUs (AMD EPYC).", "r²SCAN response to a field in VASP, with no result: 817 s on 16 vCPUs (AMD EPYC).", "r²SCAN+rVV10 elastic constants in VASP, 6 runs (100 to 102 atoms): 525 to 10,661 s each on 16 vCPUs (AMD EPYC, Intel Xeon).", "HSE06 levels in VASP, 4 runs (100 to 102 atoms): 175 to 1,946 s each on 16 vCPUs (AMD EPYC).", "r²SCAN optical spectrum in VASP, 4 runs (100 to 102 atoms): 396 to 1,347 s each on 16 vCPUs (AMD EPYC).", "r²SCAN response to a field in VASP, 3 runs (100 to 102 atoms): 668 to 1,153 s each on 16 vCPUs (AMD EPYC, Intel Xeon).", "r²SCAN+rVV10 force constants in VASP, 3 runs (100 to 102 atoms): 470 to 1,058 s each on 16 vCPUs (AMD EPYC)."]}